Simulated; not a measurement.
{"formula": "HfTi2GaC", "space_group": "P4/mmm", "property": "Bader charges", "method": {"name": "r²SCAN, with Bader's analysis of the density", "program": "our DFT code", "known_error": "In our tests on over 100 crystals, our DFT code's and VASP's mean charges of an element differed by 0.01 e in the median, and by about 0.3 e at most, in perchlorates, where our DFT code's match a calculation with all the electrons."}, "notes": ["A Bader charge is not an oxidation state: in a salt it's usually smaller, and in an alloy it also counts how the atoms share the space.", "Our own script averages the atoms' charges, and gives any maximum of the density on a bond between two like atoms of a non-metal or metalloid to those atoms.", "Electrons between the atoms, as in an electride, count as an atom's unless the density has a maximum there.", "The values leave out spin–orbit coupling."], "caution": "The crystal's structure or ground state is in some doubt; see the notes after the results.", "structure": {"cell": {"a": 4.151, "c": 4.46}, "sites": [["Hf", "1a", 0, 0, 0], ["Ti", "2e", 0, 0.5, 0.5], ["Ga", "1c", 0.5, 0.5, 0], ["C", "1b", 0, 0, 0.5]], "relaxed_in": "r²SCAN", "starting_structure": "a calculated one from the Alexandria database"}, "values": {"mean_charges_e": {"Hf": 1.41, "Ti": 1.27, "Ga": -1.58, "C": -2.37}, "mean_basin_volumes_Å3": {"Hf": 14.9, "Ti": 11.4, "Ga": 25.3, "C": 13.8}}, "ground_state": {"method": "r²SCAN", "program": "our DFT code", "energy_above_hull_meV_per_atom": 109, "magnetic_order": "ferromagnetic", "kind_of_order_is_decided_in_this_method": false}, "notes_on_the_results": {"notes": ["The remaining notes are on the crystal's structure and ground state.", "The magnetic order is undecided, since the lowest states are too close to rank with confidence. DFT often gives a metal weak moments that the real one lacks, so this one's may not be real."]}, "run_times": {"this_property": ["Our DFT code, r²SCAN single point with Bader charges (5 atoms, 1,134 k-points, spin-polarised): 58 s on 4 vCPUs (AMD EPYC)."]}}